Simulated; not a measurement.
{"formula": "NiIr2Ga3", "space_group": "P-3m1", "property": "relaxed structure and formation energy", "method": {"name": "r²SCAN", "program": "our DFT code", "known_error": "On magnetic metals in our tests, it missed measured formation enthalpies by 0.08 eV per atom and volumes by 2% on average. Its competing phases and elements may have used any of our builds. Put on one zero, their energies agreed within 0.13 meV per atom in nine of ten, but about one magnetic run in fifty ended in another state."}, "notes": ["A learned potential took the relaxation's first steps, and DFT finished it. No distortion of lower symmetry was looked for, except any that an order of spins or orbitals brings, so the crystal may be unstable against one.", "The values with spin–orbit coupling rest on a further run, with no atom moved and the spins started along c. All the others leave it out. In our tests on six compounds, our DFT code and VASP differed by 0.01 eV per atom on average in the coupling's effect on the formation energy.", "The hull is built from a list of measured and predicted phases of these elements, in the same method. Most of those were relaxed by a learned potential and then loosely by DFT, which in a few left the potential's cell as it was.", "In our tests the cohesive energies of 22 transition metals missed by 0.4 eV per atom on average, and a compound carries its elements' errors in proportion.", "The states at the Fermi level are averaged over about 0.1 eV.", "A label such as Ir1 counts that element's sites, in the structure's order.", "The formation energy is relative to ferromagnetic fcc Ni, fcc Ir and α-Ga."], "caution": "Some of these results are doubtful; see the notes after them.", "values": {"formation_energy_eV_per_atom": -0.382, "energy_above_hull_meV_per_atom": 57, "cohesive_energy_eV_per_atom": 4.95, "band_gap_eV": 0.0, "states_at_fermi_level_per_eV_per_atom": 0.25, "unenhanced_sommerfeld_coefficient_mJ_per_K2_per_mol_of_atoms": 0.59, "density_g_per_cm3": 13.49, "volume_Å3_per_atom": 13.38, "magnetic_order": "antiferromagnetic", "kind_of_order_is_decided_in_this_method": true, "net_moment_μB_per_formula_unit": 0.0, "formation_energy_with_spin_orbit_eV_per_atom": -0.365, "band_gap_with_spin_orbit_eV": 0.0, "states_at_fermi_level_with_spin_orbit_per_eV_per_atom": 0.26, "dimensions_of_bonding": 3, "is_polar": false, "nearest_neighbours_Å": {"Ni–Ga": 2.5, "Ir–Ga": 2.54}, "neighbours": {"Ni": "8 Ga at 2.50 to 2.64 Å and 6 Ir (3 at 2.95 and 3 at 3.02 Å)", "Ir1": "8 Ga (2 at 2.54 and 6 at 2.59 Å) and 6 Ni at 3.02 Å", "Ir2": "8 Ga (6 at 2.60 and 2 at 2.65 Å) and 6 Ir at 3.01 Å", "Ir3": "8 Ga (4 at 2.58, 3 at 2.60 and 1 at 2.67 Å), 3 Ni at 2.95 Å and 3 Ir at 3.01 Å", "Ga1": "5 Ir (1 at 2.54, 3 at 2.60 and 1 at 2.65 Å), 3 Ni at 2.56 Å and 6 Ga (3 at 2.96 and 3 at 2.99 Å)", "Ga2": "1 Ni at 2.50 Å, 7 Ir (3 at 2.58, 3 at 2.60 and 1 at 2.67 Å) and 6 Ga (3 at 2.99 and 3 at 3.05 Å)", "Ga3": "4 Ir (1 at 2.58 and 3 at 2.59 Å), 4 Ni (3 at 2.61 and 1 at 2.64 Å) and 6 Ga (3 at 2.96 and 3 at 2.98 Å)"}, "lowest_mixture_of_other_formulas": [{"formula": "IrGa", "space_group": "C2/m", "share_of_atoms": 0.467, "formation_energy_eV_per_atom": -0.441, "structure_is_by_analogy": true}, {"formula": "Ir3Ga5", "space_group": "P-4n2", "share_of_atoms": 0.267, "formation_energy_eV_per_atom": -0.517, "structure_is_from": "the Materials Project"}, {"formula": "Ni5Ga3", "space_group": "Cmmm", "share_of_atoms": 0.267, "formation_energy_eV_per_atom": -0.359, "structure_is_from": "the Materials Project"}], "energy_above_that_mixture_meV_per_atom": 57}, "structure": {"cell": {"a": 4.225, "c": 10.389}, "sites": [["Ni", "2d", "1/3", "2/3", 0.1712], ["Ir", "1a", 0, 0, 0], ["Ir", "1b", 0, 0, 0.5], ["Ir", "2d", "1/3", "2/3", 0.6692], ["Ga", "2c", 0, 0, 0.2448], ["Ga", "2d", "1/3", "2/3", 0.412], ["Ga", "2d", "1/3", "2/3", 0.9175]], "relaxed_in": "r²SCAN", "before_relaxation": {"source": "a calculated one from the Alexandria database", "space_group": "P-3m1", "cell": {"a": 4.279, "c": 10.487}, "sites": [["Ni", "2d", "1/3", "2/3", 0.1704], ["Ir", "1a", 0, 0, 0], ["Ir", "1b", 0, 0, 0.5], ["Ir", "2d", "1/3", "2/3", 0.6694], ["Ga", "2c", 0, 0, 0.2455], ["Ga", "2d", "1/3", "2/3", 0.4121], ["Ga", "2d", "1/3", "2/3", 0.9179]]}}, "notes_on_the_results": {"notes": ["Another structure of this formula, one from Alexandria in space group P4/mmm, lies 20 meV per atom below the crystal. That structure has a formation energy of −0.403 eV per atom and 13.2 Å³ per atom, and is listed with 6 atoms in its primitive cell. On its own mesh of k-points, that structure's gap is zero in r²SCAN.", "The IrGa in the mixture lies 11 meV per atom below a measured form, which is in space group Pm-3m (COD 1523837).", "Only some starts reach its moments, and DFT often gives such a metal moments that the real one lacks, so this one's may not be real.", "Its electrons could fill whole bands, but these overlap the next by at least 1.94 eV."]}, "run_times": {"relaxation_and_ground_state": ["The learned potential PET-OMat, first guess at the structure, which DFT may not use (12 atoms): 8 s on 4 vCPUs (Intel Xeon).", "Our DFT code, r²SCAN single point, 8 runs (12 atoms): from 9 s (243 k-points, light settings) to 36 s (243 k-points, spin-polarised, light settings) on 4 vCPUs (Intel Xeon), summing to 2.7 min.", "Our DFT code, r²SCAN single point, 7 runs (24 atoms, spin-polarised): from 22 s to 68 s (both of those: 144 k-points, light settings) on 16 vCPUs (Intel Xeon), summing to 5.0 min.", "Our DFT code, r²SCAN relaxation (12 atoms, 243 k-points, 5 steps): 12 s on 16 vCPUs (Intel Xeon).", "Our DFT code, r²SCAN single point with band energies (24 atoms, 288 k-points, bands at 102 k-points, spin-polarised): 68 s on 16 vCPUs (Intel Xeon).", "Our DFT code, r²SCAN single point with density of states (24 atoms, 98 k-points, 784-point k-mesh for the density of states, spin-polarised): 54 s on 16 vCPUs (Intel Xeon).", "Our DFT code, r²SCAN+SOC single point with density of states (24 atoms, 98 k-points, 784-point k-mesh for the density of states): 3.0 min on 16 vCPUs (Intel Xeon).", "Together these used 2.9 vCPU-hours."]}}